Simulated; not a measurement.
{"formula": "ZnIn2S4", "space_group": "P2/m", "property": "electric field gradients and quadrupole couplings", "method": {"name": "r²SCAN+rVV10", "program": "dft", "known_error": "In our tests on 74 crystals, 83 quadrupole couplings of various elements lay typically 10% from the measured ones, and within 25% four times in five, though small ones can be far off."}, "notes": ["The gradients are for atoms at rest. Vzz is the tensor's principal value of largest size. A coupling is the size of eQVzz/h, for the isotope's tabulated quadrupole moment Q (Stone, IAEA, INDC(NDS)-0833, 2021). A site's number counts its element's sites in the structure's order.", "Spin–orbit coupling is left out, which can move the gradients at and beside In. In our tests it moved some heavy elements' by next to nothing, and Bi's in Bi₂Se₃ by over half.", "The remaining notes are on the crystal's structure and ground state.", "The gap in r²SCAN+rVV10 is typically 20 to 30% too narrow, by our tests."], "caution": "Some of these results are doubtful; see the notes after them.", "values": {"sites": {"Zn": {"Vzz_1e21_V_per_m2": -1.97, "asymmetry": 0.26, "isotope": "67Zn", "quadrupole_coupling_size_MHz": 5.81, "highest_NQR_line_MHz": 1.72}, "In1": {"Vzz_1e21_V_per_m2": -2.53, "asymmetry": 0.93, "Vzz_axis": "at 13° to its shortest bond (to S)", "isotope": "115In", "quadrupole_coupling_size_MHz": 47.2, "highest_NQR_line_MHz": 7.29}, "In2": {"Vzz_1e21_V_per_m2": 2.67, "asymmetry": 0.43, "Vzz_axis": "at 35° to its shortest bond (to S)", "isotope": "115In", "quadrupole_coupling_size_MHz": 49.9, "highest_NQR_line_MHz": 8.18}, "In3": {"Vzz_1e21_V_per_m2": 10.1, "asymmetry": 0.59, "Vzz_axis": "towards a neighbouring S", "isotope": "115In", "quadrupole_coupling_size_MHz": 188, "highest_NQR_line_MHz": 30.5}, "S1": {"Vzz_1e21_V_per_m2": -8.87, "asymmetry": 0.26, "isotope": "33S", "quadrupole_coupling_size_MHz": 14.9, "highest_NQR_line_MHz": 7.53}, "S2": {"Vzz_1e21_V_per_m2": 0.69, "asymmetry": 0.1, "isotope": "33S", "quadrupole_coupling_size_MHz": 1.15, "highest_NQR_line_MHz": 0.577}, "S3": {"Vzz_1e21_V_per_m2": 3.07, "asymmetry": 0.1, "isotope": "33S", "quadrupole_coupling_size_MHz": 5.15, "highest_NQR_line_MHz": 2.58}, "S4": {"Vzz_1e21_V_per_m2": -8.28, "asymmetry": 0.75, "isotope": "33S", "quadrupole_coupling_size_MHz": 13.9, "highest_NQR_line_MHz": 7.57}}}, "structure": {"cell": {"a": 6.695, "b": 3.869, "c": 12.545, "beta": 100.07}, "sites": [["Zn", "2m", 0.2379, 0, 0.697], ["In", "1a", 0, 0, 0], ["In", "1e", 0.5, 0.5, 0], ["In", "2n", 0.278, 0.5, 0.3181], ["S", "2m", 0.1071, 0, 0.3802], ["S", "2m", 0.2956, 0, 0.8884], ["S", "2n", 0.2026, 0.5, 0.1123], ["S", "2n", 0.3566, 0.5, 0.627]], "relaxed_in": "r²SCAN+rVV10", "starting_structure": "a calculated one from the Alexandria database"}, "ground_state": {"method": "r²SCAN+rVV10", "program": "dft", "energy_above_hull_meV_per_atom": 14, "magnetic_order": "none"}, "notes_on_the_results": {"notes": ["By Löwdin's projections, In1's p orbital along the axis of Vzz holds 0.52 electrons, and the two across it 0.51 each on average; In2's p orbital along the axis of Vzz holds 0.51 electrons, and the two across it 0.52 each on average; In3's p orbital along the axis of Vzz holds 0.49 electrons, and the two across it 0.52 each on average. These counts move charge from anions to cations, so they compare only between sites with like neighbours, and to about 0.03 electron. In our tests an imbalance of under 0.2 electron followed the gradient poorly.", "Where the asymmetry is near 1, Vzz's sign and axis say little.", "The remaining notes are on the crystal's structure and ground state.", "The crystal lies 14 meV per atom above another structure of this formula, one from the Materials Project in space group Fd-3m."]}, "run_times": {"this_property": ["r²SCAN+rVV10 single point with electric field gradients (14 atoms, 120 k-points): 19 s on 16 vCPUs (Intel Xeon).", "r²SCAN+rVV10 single point (14 atoms, 120 k-points): 18 s on 16 vCPUs (Intel Xeon).", "Together these used 9.9 vCPU-minutes."]}}